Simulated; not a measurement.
{"formula": "Zr3GaC2", "space_group": "P6_3/mmc", "property": "Bader charges", "method": {"name": "r²SCAN, with Bader's analysis of the density", "program": "our DFT code", "known_error": "In our tests on over 100 crystals, our DFT code's and VASP's mean charges of an element differed by 0.01 e in the median, and by about 0.3 e at most, in perchlorates, where our DFT code's match a calculation with all the electrons."}, "notes": ["Sites are numbered by element in the order of the structure's list, and are given only where an element's atoms differ by 0.05 e or more.", "A Bader charge is not an oxidation state: in a salt it's usually smaller, and in an alloy it also counts how the atoms share the space.", "Our own script averages the atoms' charges, and gives any maximum of the density on a bond between two like atoms of a non-metal or metalloid to those atoms.", "Electrons between the atoms, as in an electride, count as an atom's unless the density has a maximum there."], "structure": {"cell": {"a": 3.345, "c": 19.485}, "sites": [["Zr", "2a", 0, 0, 0], ["Zr", "4f", "1/3", "2/3", 0.1333], ["Ga", "2b", 0, 0, 0.25], ["C", "4f", "1/3", "2/3", 0.5726]], "relaxed_in": "r²SCAN", "starting_structure": "a calculated one, made by putting other elements into a structure from the Materials Project or the Crystallography Open Database and relaxing it with the learned potential PET-OMat"}, "values": {"mean_charges_e": {"Zr": 1.78, "Ga": -1.1, "C": -2.12}, "charges_of_unlike_sites_e": {"Zr1": 1.92, "Zr2": 1.71}, "mean_basin_volumes_Å3": {"Zr": 13.1, "Ga": 25.5, "C": 14.7}}, "ground_state": {"method": "r²SCAN", "program": "our DFT code", "energy_above_hull_meV_per_atom": 0, "magnetic_order": "none"}, "run_times": {"this_property": ["Our DFT code, r²SCAN single point with Bader charges (12 atoms, 675 k-points): 13 s on 4 vCPUs (AMD EPYC)."]}}